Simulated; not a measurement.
{"formula": "SiN2", "space_group": "Pa-3", "property": "phonon spectrum", "method": {"name": "harmonic phonons by finite displacements in r²SCAN", "program": "The DFT code for the forces and phonopy 4.13 for the interpolation, with our own scripts for the force constants and sums", "known_error": "In our tests of r²SCAN on insulators without moments, the highest optical frequency at Γ, without any longitudinal shift, was typically 1.3% from the measured one (91 crystals) and the entropy at 298 K 1.2% (62), with nine in ten within about 6 and 4%, but one soft polar mode was 30% too low."}, "notes": ["The force constants are from frozen waves at 11 distinct wavevectors, on a superlattice that is at least 17 Å across.", "The LO–TO splitting is from Born charges and ε∞ found by perturbation theory with r²SCAN.", "The sums over the modes are given whether or not the crystal survives to each temperature, and leave out anharmonicity and thermal expansion.", "An instability between the calculated wavevectors could be missed, as could a weak one to a uniform strain.", "The Debye temperature is that of a Debye spectrum with the same mean frequency, and can lie far from the usual one, which rests on the sound waves.", "The dispersion's lines are in the reciprocal axes of the conventional cell, and run from Γ up to the wave that doubles the primitive cell. At ζ = 0 the longitudinal modes have their shift for that direction.", "The remaining notes are on the crystal's structure and ground state.", "The gap in r²SCAN is typically 20 to 30% too narrow, by our tests."], "structure": {"cell": {"a": 4.44}, "sites": [["Si", "4a", 0, 0, 0], ["N", "8c", 0.4043, 0.4043, 0.4043]], "relaxed_in": "r²SCAN", "starting_structure": "a calculated one from the Open Quantum Materials Database"}, "values": {"has_imaginary_modes": false, "highest_frequency_cm-1": 1019, "optical_frequencies_at_gamma_cm-1": [419, 419, 419, 429, 433, 433, 552, 552, 552, 634, 634, 634, 673, 673, 673, 680, 680, 727, 764, 764, 764, 772, 772, 772, 820, 820, 820, 822, 822, 991, 1019, 1019, 1019], "frequencies_at_zone_boundary_cm-1": {"X": [312, 312, 316, 316, 450, 450, 498, 498, 501, 501, 513, 513, 625, 625, 642, 642, 661, 661, 695, 695, 704, 704, 769, 769, 796, 796, 825, 825, 834, 834, 843, 843, 1007, 1007, 1018, 1018], "M": [387, 387, 387, 387, 434, 434, 434, 434, 575, 575, 575, 575, 579, 579, 579, 579, 668, 668, 668, 668, 743, 743, 743, 743, 817, 817, 817, 817, 839, 839, 839, 839, 1015, 1015, 1015, 1015], "R": [399, 399, 399, 399, 409, 409, 409, 409, 554, 554, 554, 554, 567, 567, 567, 567, 727, 727, 727, 727, 751, 751, 751, 751, 816, 816, 816, 816, 831, 831, 831, 831, 1019, 1019, 1019, 1019]}, "dispersion_cm-1": {"(ζ, 0, 0)": {"ζ = 0": [0, 0, 0, 419, 419, 419, 429, 433, 433, 552, 552, 556, 634, 634, 668, 673, 673, 680, 680, 727, 760, 764, 764, 772, 772, 772, 820, 820, 820, 822, 822, 912, 991, 1019, 1019, 1019], "ζ = 1/4": [176, 176, 247, 393, 402, 444, 457, 458, 465, 540, 542, 550, 635, 637, 653, 658, 663, 673, 677, 706, 735, 737, 750, 785, 789, 789, 807, 825, 825, 827, 831, 892, 996, 1016, 1018, 1018], "ζ = 1/2": [312, 312, 316, 316, 450, 450, 498, 498, 501, 501, 513, 513, 625, 625, 642, 642, 661, 661, 695, 695, 704, 704, 769, 769, 796, 796, 825, 825, 834, 834, 843, 843, 1007, 1007, 1018, 1018]}, "(ζ, ζ, 0)": {"ζ = 0": [0, 0, 0, 419, 419, 419, 429, 433, 433, 552, 552, 556, 634, 634, 668, 673, 673, 680, 680, 727, 760, 764, 764, 772, 772, 772, 820, 820, 820, 822, 822, 912, 991, 1019, 1019, 1019], "ζ = 1/4": [222, 247, 352, 413, 417, 429, 430, 436, 525, 533, 556, 562, 615, 624, 632, 648, 650, 664, 684, 690, 721, 734, 736, 788, 797, 805, 816, 824, 824, 832, 833, 887, 1001, 1016, 1016, 1018], "ζ = 1/2": [387, 387, 387, 387, 434, 434, 434, 434, 575, 575, 575, 575, 579, 579, 579, 579, 668, 668, 668, 668, 743, 743, 743, 743, 817, 817, 817, 817, 839, 839, 839, 839, 1015, 1015, 1015, 1015]}, "(ζ, ζ, ζ)": {"ζ = 0": [0, 0, 0, 419, 419, 419, 429, 433, 433, 552, 552, 556, 634, 634, 668, 673, 673, 680, 680, 727, 760, 764, 764, 772, 772, 772, 820, 820, 820, 822, 822, 912, 991, 1019, 1019, 1019], "ζ = 1/4": [268, 268, 408, 408, 409, 440, 447, 460, 460, 586, 586, 595, 608, 608, 622, 622, 637, 648, 648, 663, 732, 740, 740, 797, 797, 814, 824, 824, 830, 830, 830, 881, 1005, 1016, 1017, 1017], "ζ = 1/2": [399, 399, 399, 399, 409, 409, 409, 409, 554, 554, 554, 554, 567, 567, 567, 567, 727, 727, 727, 727, 751, 751, 751, 751, 816, 816, 816, 816, 831, 831, 831, 831, 1019, 1019, 1019, 1019]}}, "density_of_states": {"bin_width_cm-1": 100, "percent_of_modes": [0, 1, 2, 7, 14, 12, 20, 13, 21, 1, 11]}, "mean_frequency_cm-1": 669, "mean_frequency_by_element_cm-1": {"Si": 514, "N": 746}, "debye_temperature_of_the_mean_frequency_K": 1283, "widest_gap_cm-1": 79, "branch_groups": [{"branches": 32, "range_cm-1": [0, 912], "kinetic_energy_percent": {"N": 63, "Si": 37}}, {"branches": 4, "range_cm-1": [991, 1019], "kinetic_energy_percent": {"N": 100}}], "zero_point_energy_meV_per_atom": 124.4, "vibrational_free_energy_meV_per_atom": {"50 K": 124, "100 K": 124, "200 K": 123, "298 K": 119, "600 K": 83, "1000 K": -13}, "vibrational_entropy_J_per_K_mol_atoms": {"50 K": 0.0, "100 K": 0.3, "200 K": 2.3, "298 K": 5.8, "600 K": 17.2, "1000 K": 28.3}, "isochoric_heat_capacity_J_per_K_mol_atoms": {"50 K": 0.1, "100 K": 0.9, "200 K": 6.1, "298 K": 11.6, "600 K": 20.0, "1000 K": 23.0}, "isochoric_specific_heat_at_298_K_J_per_g_K": 0.622, "mean_on_site_force_constant_N_per_m": {"Si": 475, "N": 486}, "rms_displacement_along_one_axis_at_298_K_Å": {"Si": 0.042, "N": 0.046}, "rms_displacement_along_one_axis_at_0_K_Å": {"Si": 0.036, "N": 0.042}}, "ground_state": {"method": "r²SCAN", "program": "dft", "energy_above_hull_meV_per_atom": 375, "magnetic_order": "none"}, "notes_on_the_results": {"notes": ["The optical frequencies at Γ are without the shift of the longitudinal modes, which takes none above the highest.", "The zone's boundary is listed only where a wave doubles the cell. The softest mode there has 61% of its kinetic energy on Si and 39% on N, and moves the atoms mostly across the wavevector. Si moves furthest."]}, "run_times": {"this_property": ["r²SCAN single point, 17 runs: from 3 s (12 atoms, 128 k-points) to 17 s (24 atoms, 4×4×4 k-mesh) on 4 vCPUs (AMD EPYC), summing to 3.4 min.", "r²SCAN single point, 44 runs (48 atoms, 32 k-points): 8 to 15 s each on 16 vCPUs (AMD EPYC), summing to 7.8 min.", "r²SCAN DFPT permittivity and Born charges with their ground state (12 atoms, 5×5×5 k-mesh, further k-points of its own for the field's response): 10 s on 4 vCPUs (AMD EPYC).", "phonopy, phonon spectrum and thermal properties from given force constants (12 atoms): 3 s on 4 vCPUs (AMD EPYC).", "phonopy, phonon density of states from given force constants (12 atoms): 3 s on 4 vCPUs (Intel Xeon).", "phonopy, phonon dispersion from given force constants (12 atoms): 2 s on 4 vCPUs (Intel Xeon).", "Together these used 2.3 vCPU-hours."]}}